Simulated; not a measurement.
{"material": "amorphous Ta₂O₅ on monolayer WS₂", "family": "amorphous insulators on monolayer channels", "design": {"channel": "WS2", "host": "Ta", "guest": null, "share": 0.4, "nitrogen": 0}, "what": "one periodic stack of amorphous Ta₂O₅ and monolayer WS₂, with two interfaces", "formula": "Ta30W12H8O79S24", "method": "A stack is periodic, with one perfect trigonal prismatic sheet of 12 formula units between the two faces of a film of the insulator. The film was melted and quenched alone by the learned potential PET-MAD, with every mass set to 25 u, and four hydrogens on each face, which extra anions balance (two H₂O in an oxide). Restraints kept it within 21 Å, the anions apart, and each hydrogen on an anion near its face. That potential, with D3's dispersion, laid the sheet on the film and set the stack's height. Then r²SCAN+rVV10 relaxed its atoms for up to about eight steps at Γ, and r²SCAN at one other k-point lined up the sheet and the film's middle by the potentials at their atoms. The insulator's edges are medians over 6 cells of the glass alone, which PET-MAD quenched and r²SCAN relaxed. They are from PBE0 with 1/ε∞ of exact exchange, in one snapshot of PET-MAD's zero-point and 300 K vibrations. The sheet is cut from the 2H crystal, as r²SCAN+rVV10 relaxes that. Its edges are the free sheet's in HSE06, each moved as spin–orbit coupling moves r²SCAN's. The code is our DFT code, but for the crystal, the spin–orbit shifts and the glass's ε∞, which are VASP's.", "check_against_measurements": {"summary": "This method failed its check, against 20 barriers for holes by photoemission on MoS₂ and WS₂ of one or more layers. A change of insulator was 1.31 eV off (root mean square), where 0.5 was allowed and predicting no change gives 1.28. The values were 1.0 eV off, and the worst, one each of TiO₂ and ZnO, 2.5 eV. Three changes of channel on silica were 0.95 eV off, against 0.57. Six conduction edges by internal photoemission were from 0.4 eV too low to 1.4 eV too high. These figures are from before hydrogen was tethered to the anions in the melt. The channel's gap, which the barrier for electrons subtracts, is unchecked, as are the density, the permittivity and the bonds.", "properties": {}}, "caveats": ["The barriers rest on the dipoles of the film's faces, which the potential and the assumed amount of hydrogen set, and the standard errors leave that out. The potential feels no long-range field, and nothing keeps a film unpolarised. So a stack's barriers are for the film's middle, between faces whose own can differ by 2 eV. An insulator that is grown on a sheet may meet it quite differently, and its screening of the sheet's gap isn't included.", "A stack has a gap if r²SCAN gives it over 0.3 eV at its one k-point. The others are averaged in, and the mean is unsound if they are the majority.", "By our own rule, a cell is partly crystallised if its cations' strongest Bragg peak is over half a perfect crystal's. Glassy ones have 0.15 to 0.4 of it, and some lie between.", "The hybrid's gaps of these glasses can miss those of real films by about 2 eV either way. Silica's is 9.9 eV against a measured 8.9 (Afanas'ev and Stesmans, 2000).", "The quick quench leaves defects in some films, such as molecules of water, or silicon with under four anions."], "this_stack": {"electron_barrier_ev": 0.291, "hole_barrier_ev": 3.299, "r2scan_gap_at_one_k_point_ev": 1.77}, "mean_of_all_stacks": {"electron_barrier_ev": 0.721, "hole_barrier_ev": 2.868, "percent_with_a_gap": 100.0}, "partly_crystallised": false, "strongest_bragg_peak_of_the_cations": 0.273, "closest_pair_across_without_hydrogen": {"atoms": "S–O", "angstrom": 2.84}, "hydrogens_on_no_anion": 0, "oxygens_with_two_or_more_hydrogens": 2, "quench_ps": 13.8, "structure_from_learned_potential": {"lattice_angstrom": [[10.97, 0.0, 0.0], [-5.485, 9.5, 0.0], [0.0, 0.0, 24.918]], "sites_fractional": [["W", 0.1769, 0.6717, 0.0548], ["S", 0.8413, 0.3385, 0.9935], ["S", 0.8435, 0.3391, 0.1183], ["W", 0.3425, 0.0049, 0.0556], ["S", 0.009, 0.6713, 0.9925], ["S", 0.011, 0.6726, 0.1174], ["W", 0.1762, 0.1723, 0.0554], ["S", 0.8431, 0.8382, 0.9924], ["S", 0.8429, 0.841, 0.1168], ["W", 0.3426, 0.5055, 0.0555], ["S", 0.0102, 0.1727, 0.9924], ["S", 0.0087, 0.1717, 0.1174], ["W", 0.5089, 0.8387, 0.055], ["S", 0.1766, 0.5047, 0.9925], ["S", 0.1755, 0.5053, 0.1179], ["W", 0.5092, 0.3388, 0.0561], ["S", 0.1766, 0.0059, 0.9926], ["S", 0.1747, 0.0048, 0.118], ["W", 0.6761, 0.6729, 0.0555], ["S", 0.3436, 0.339, 0.9933], ["S", 0.342, 0.3387, 0.1184], ["W", 0.8424, 0.0059, 0.0544], ["S", 0.5097, 0.6718, 0.9924], ["S", 0.5097, 0.673, 0.118], ["W", 0.675, 0.1718, 0.0561], ["S", 0.343, 0.8395, 0.9921], ["S", 0.3423, 0.8382, 0.1179], ["W", 0.8435, 0.506, 0.0558], ["S", 0.5095, 0.1727, 0.9937], ["S", 0.5087, 0.1721, 0.1188], ["W", 0.0098, 0.8386, 0.0551], ["S", 0.6767, 0.5058, 0.9938], ["S", 0.6772, 0.5073, 0.1185], ["W", 0.0098, 0.339, 0.055], ["S", 0.6755, 0.007, 0.9926], ["S", 0.6764, 0.0049, 0.1177], ["O", 0.1778, 0.3903, 0.5408], ["Ta", 0.8289, 0.97, 0.8026], ["O", 0.3782, 0.4255, 0.6487], ["O", 0.4933, 0.8453, 0.8528], ["Ta", 0.9803, 0.5512, 0.4813], ["O", 0.3439, 0.898, 0.623], ["O", 0.5211, 0.5919, 0.8538], ["O", 0.0659, 0.6865, 0.6622], ["O", 0.2582, 0.943, 0.7151], ["Ta", 0.938, 0.9815, 0.4378], ["Ta", 0.5259, 0.9422, 0.6436], ["O", 0.7514, 0.5061, 0.8255], ["O", 0.992, 0.1109, 0.5689], ["Ta", 0.2633, 0.4525, 0.6979], ["Ta", 0.7929, 0.3187, 0.7479], ["O", 0.3475, 0.785, 0.7711], ["O", 0.6797, 0.0524, 0.5983], ["Ta", 0.054, 0.431, 0.3733], ["O", 0.8423, 0.5299, 0.2604], ["O", 0.5257, 0.3448, 0.9005], ["O", 0.4049, 0.2527, 0.4268], ["Ta", 0.5536, 0.4371, 0.841], ["O", 0.665, 0.4838, 0.4057], ["O", 0.8211, 0.0899, 0.4764], ["O", 0.8005, 0.2348, 0.6825], ["O", 0.0091, 0.5824, 0.3993], ["O", 0.08, 0.5832, 0.5456], ["O", 0.0411, 0.7472, 0.4718], ["Ta", 0.3394, 0.5676, 0.5288], ["O", 0.5515, 0.7221, 0.3988], ["O", 0.6758, 0.3999, 0.6114], ["O", 0.8531, 0.2732, 0.3749], ["Ta", 0.7409, 0.2536, 0.613], ["O", 0.8358, 0.0164, 0.3835], ["Ta", 0.6972, 0.7713, 0.6984], ["Ta", 0.7333, 0.1094, 0.414], ["O", 0.1629, 0.3305, 0.7519], ["O", 0.792, 0.4593, 0.4909], ["O", 0.6195, 0.208, 0.7775], ["Ta", 0.3222, 0.0729, 0.6389], ["O", 0.3078, 0.6424, 0.5913], ["O", 0.7355, 0.8978, 0.8814], ["O", 0.0374, 0.7755, 0.3236], ["O", 0.8805, 0.74, 0.7004], ["O", 0.2316, 0.6183, 0.6925], ["O", 0.9035, 0.712, 0.5854], ["O", 0.9348, 0.7763, 0.2128], ["O", 0.8117, 0.8737, 0.6297], ["O", 0.9827, 0.1359, 0.822], ["O", 0.4101, 0.5761, 0.7441], ["O", 0.4233, 0.3071, 0.7932], ["O", 0.7048, 0.6625, 0.3023], ["Ta", 0.5127, 0.4293, 0.5981], ["O", 0.0785, 0.1694, 0.4618], ["O", 0.3757, 0.728, 0.4827], ["O", 0.829, 0.7733, 0.4024], ["O", 0.8696, 0.8146, 0.8183], ["O", 0.6133, 0.8217, 0.7701], ["O", 0.9066, 0.4578, 0.625], ["O", 0.3237, 0.1813, 0.6967], ["O", 0.896, 0.8912, 0.5059], ["O", 0.5437, 0.9913, 0.7155], ["O", 0.1482, 0.0448, 0.7978], ["O", 0.5384, 0.3798, 0.5225], ["O", 0.0416, 0.6929, 0.7773], ["O", 0.9497, 0.3662, 0.7879], ["Ta", 0.5319, 0.9824, 0.7925], ["O", 0.1405, 0.3164, 0.3696], ["O", 0.8428, 0.9515, 0.7278], ["Ta", 0.9494, 0.9138, 0.5813], ["Ta", 0.8455, 0.6623, 0.777], ["O", 0.3915, 0.0235, 0.8153], ["O", 0.5375, 0.1442, 0.6373], ["Ta", 0.9008, 0.7867, 0.2806], ["Ta", 0.3146, 0.1127, 0.771], ["O", 0.2785, 0.8488, 0.3979], ["O", 0.0345, 0.4651, 0.3019], ["O", 0.4974, 0.5705, 0.5554], ["Ta", 0.4023, 0.7655, 0.4094], ["Ta", 0.9973, 0.2377, 0.5192], ["O", 0.2273, 0.3056, 0.87], ["O", 0.635, 0.194, 0.4518], ["O", 0.7255, 0.0696, 0.8124], ["O", 0.5538, 0.7876, 0.6599], ["O", 0.665, 0.6262, 0.7525], ["O", 0.1067, 0.3966, 0.6448], ["O", 0.1337, 0.978, 0.6109], ["Ta", 0.5947, 0.3408, 0.459], ["Ta", 0.1887, 0.7532, 0.7295], ["O", 0.026, 0.4053, 0.4581], ["Ta", 0.1167, 0.5631, 0.6213], ["Ta", 0.8406, 0.5937, 0.6448], ["Ta", 0.3129, 0.3531, 0.4045], ["Ta", 0.4324, 0.6717, 0.8114], ["Ta", 0.6529, 0.6359, 0.3749], ["O", 0.4474, 0.4694, 0.3576], ["O", 0.3499, 0.4743, 0.4598], ["Ta", 0.0919, 0.7987, 0.398], ["O", 0.5561, 0.9587, 0.3919], ["O", 0.258, 0.5994, 0.3795], ["O", 0.9988, 0.3523, 0.8899], ["O", 0.2439, 0.5413, 0.8301], ["Ta", 0.1007, 0.3419, 0.8295], ["O", 0.0918, 0.9726, 0.4062], ["O", 0.3789, 0.2292, 0.5938], ["O", 0.6569, 0.5934, 0.646], ["O", 0.808, 0.486, 0.7212], ["O", 0.9251, 0.9669, 0.2884], ["O", 0.8629, 0.279, 0.553], ["H", 0.9703, 0.4885, 0.2835], ["H", 0.8535, 0.5593, 0.223], ["H", 0.8985, 0.0016, 0.3199], ["H", 0.7434, 0.4646, 0.2653], ["H", 0.7325, 0.8134, 0.8943], ["H", 0.9177, 0.3624, 0.8843], ["H", 0.2095, 0.2103, 0.8723], ["H", 0.6345, 0.8787, 0.8791]]}, "structure_after_r2scan": {"lattice_angstrom": [[10.97, 0.0, 0.0], [-5.485, 9.5, 0.0], [0.0, 0.0, 24.918]], "sites_fractional": [["W", 0.177, 0.6765, 0.055], ["S", 0.8417, 0.3432, 0.993], ["S", 0.8438, 0.3437, 0.1184], ["W", 0.3429, 0.01, 0.0557], ["S", 0.0098, 0.6763, 0.9921], ["S", 0.0112, 0.6769, 0.1178], ["W", 0.1763, 0.1766, 0.0555], ["S", 0.8429, 0.8428, 0.9921], ["S", 0.8429, 0.8451, 0.1174], ["W", 0.3432, 0.5101, 0.0556], ["S", 0.0106, 0.1773, 0.9919], ["S", 0.0091, 0.1766, 0.1181], ["W", 0.5097, 0.8436, 0.0553], ["S", 0.1777, 0.5102, 0.9923], ["S", 0.1763, 0.5099, 0.1183], ["W", 0.5099, 0.3433, 0.0558], ["S", 0.1769, 0.0105, 0.9923], ["S", 0.1754, 0.0093, 0.1184], ["W", 0.6764, 0.6772, 0.0554], ["S", 0.3438, 0.3435, 0.993], ["S", 0.3427, 0.3432, 0.1187], ["W", 0.843, 0.0108, 0.0546], ["S", 0.5096, 0.6768, 0.9923], ["S", 0.5099, 0.6772, 0.1184], ["W", 0.6756, 0.1765, 0.0559], ["S", 0.3434, 0.844, 0.9922], ["S", 0.343, 0.8429, 0.1183], ["W", 0.8434, 0.5106, 0.0556], ["S", 0.5094, 0.1764, 0.993], ["S", 0.5092, 0.1763, 0.119], ["W", 0.0097, 0.8433, 0.0552], ["S", 0.6766, 0.5104, 0.993], ["S", 0.677, 0.5111, 0.1188], ["W", 0.0102, 0.3436, 0.0551], ["S", 0.6754, 0.0112, 0.9923], ["S", 0.6768, 0.0097, 0.1183], ["O", 0.178, 0.3848, 0.5424], ["Ta", 0.8358, 0.9756, 0.7995], ["O", 0.3769, 0.4224, 0.6491], ["O", 0.4998, 0.8565, 0.8497], ["Ta", 0.9802, 0.5466, 0.4826], ["O", 0.3398, 0.8916, 0.6214], ["O", 0.5194, 0.5945, 0.8529], ["O", 0.0628, 0.6825, 0.6632], ["O", 0.2557, 0.9414, 0.7121], ["Ta", 0.9338, 0.9749, 0.4383], ["Ta", 0.5221, 0.9346, 0.6421], ["O", 0.7472, 0.5034, 0.8264], ["O", 0.99, 0.1041, 0.5693], ["Ta", 0.2639, 0.4518, 0.699], ["Ta", 0.7895, 0.3093, 0.7504], ["O", 0.3513, 0.7903, 0.7693], ["O", 0.6801, 0.048, 0.5991], ["Ta", 0.0525, 0.4252, 0.3745], ["O", 0.8568, 0.5408, 0.2538], ["O", 0.5161, 0.3404, 0.8974], ["O", 0.4056, 0.2499, 0.4288], ["Ta", 0.5471, 0.4361, 0.8392], ["O", 0.6661, 0.4802, 0.4065], ["O", 0.8199, 0.084, 0.4774], ["O", 0.7975, 0.2319, 0.6833], ["O", 0.0084, 0.578, 0.4014], ["O", 0.0888, 0.5789, 0.5452], ["O", 0.0399, 0.7424, 0.4733], ["Ta", 0.3367, 0.5646, 0.5309], ["O", 0.5485, 0.7174, 0.3962], ["O", 0.6718, 0.3939, 0.6142], ["O", 0.8526, 0.2688, 0.3759], ["Ta", 0.7393, 0.2488, 0.6136], ["O", 0.8323, 0.0114, 0.3842], ["Ta", 0.6949, 0.7665, 0.6996], ["Ta", 0.7325, 0.1063, 0.4155], ["O", 0.1664, 0.3304, 0.7529], ["O", 0.7924, 0.456, 0.4932], ["O", 0.6102, 0.2089, 0.7787], ["Ta", 0.3191, 0.0672, 0.6369], ["O", 0.3098, 0.638, 0.5949], ["O", 0.7421, 0.9145, 0.8777], ["O", 0.0375, 0.772, 0.3252], ["O", 0.8775, 0.7345, 0.7013], ["O", 0.2258, 0.6135, 0.6947], ["O", 0.9006, 0.704, 0.586], ["O", 0.947, 0.792, 0.2137], ["O", 0.8077, 0.8661, 0.629], ["O", 0.9838, 0.142, 0.8229], ["O", 0.4138, 0.58, 0.7428], ["O", 0.4166, 0.3075, 0.7904], ["O", 0.7044, 0.6548, 0.3022], ["Ta", 0.5103, 0.4253, 0.5988], ["O", 0.0769, 0.1646, 0.4624], ["O", 0.3816, 0.7275, 0.4845], ["O", 0.8261, 0.7689, 0.4028], ["O", 0.8669, 0.8141, 0.8166], ["O", 0.6187, 0.819, 0.7684], ["O", 0.9051, 0.4548, 0.6235], ["O", 0.3211, 0.1793, 0.6937], ["O", 0.8893, 0.8828, 0.506], ["O", 0.5409, 0.9906, 0.7133], ["O", 0.1364, 0.0434, 0.7915], ["O", 0.5407, 0.3813, 0.5233], ["O", 0.0426, 0.6953, 0.7783], ["O", 0.9514, 0.3665, 0.7884], ["Ta", 0.5281, 0.9887, 0.7902], ["O", 0.1398, 0.3123, 0.3698], ["O", 0.8462, 0.9505, 0.7253], ["Ta", 0.9446, 0.9051, 0.581], ["Ta", 0.8443, 0.6582, 0.7783], ["O", 0.3806, 0.021, 0.8122], ["O", 0.5337, 0.1375, 0.6339], ["Ta", 0.9018, 0.783, 0.2809], ["Ta", 0.3067, 0.1136, 0.7682], ["O", 0.2775, 0.8432, 0.3987], ["O", 0.0351, 0.4657, 0.3039], ["O", 0.4957, 0.5684, 0.5564], ["Ta", 0.4018, 0.7608, 0.411], ["Ta", 0.998, 0.2329, 0.5204], ["O", 0.2338, 0.3149, 0.8698], ["O", 0.6364, 0.1924, 0.4536], ["O", 0.731, 0.0787, 0.8007], ["O", 0.5531, 0.7834, 0.6598], ["O", 0.6628, 0.6182, 0.7524], ["O", 0.1047, 0.3944, 0.6463], ["O", 0.1306, 0.9721, 0.6089], ["Ta", 0.5954, 0.3389, 0.4602], ["Ta", 0.1874, 0.7531, 0.7297], ["O", 0.0236, 0.3988, 0.4588], ["Ta", 0.115, 0.5602, 0.6227], ["Ta", 0.8365, 0.5873, 0.6461], ["Ta", 0.3102, 0.3472, 0.4067], ["Ta", 0.4365, 0.6774, 0.8104], ["Ta", 0.65, 0.6296, 0.3741], ["O", 0.4462, 0.4629, 0.3597], ["O", 0.3478, 0.4688, 0.4615], ["Ta", 0.0913, 0.7942, 0.3991], ["O", 0.555, 0.9554, 0.3955], ["O", 0.2544, 0.5922, 0.3839], ["O", 0.0076, 0.3638, 0.8906], ["O", 0.2457, 0.5475, 0.8263], ["Ta", 0.1037, 0.348, 0.8305], ["O", 0.0903, 0.9677, 0.4087], ["O", 0.3763, 0.2257, 0.5923], ["O", 0.6553, 0.5895, 0.6469], ["O", 0.8098, 0.4789, 0.7225], ["O", 0.9225, 0.9608, 0.2918], ["O", 0.8631, 0.2741, 0.5536], ["H", 0.9764, 0.4916, 0.2829], ["H", 0.8804, 0.5762, 0.2172], ["H", 0.8903, 0.9904, 0.3234], ["H", 0.7594, 0.4671, 0.2531], ["H", 0.743, 0.8362, 0.8953], ["H", 0.9262, 0.3749, 0.8912], ["H", 0.2219, 0.225, 0.88], ["H", 0.6406, 0.8925, 0.8768]]}, "definitions": "The barrier for holes is the channel's valence edge less the insulator's, and that for electrons is the insulator's conduction edge less the channel's. By our own rule, the glass's valence edge passes over one filled level for every 20 anions, which in oxides usually puts it 0.2 to 0.7 eV under the highest, and with nitrogen can put it further. Its conduction edge passes over up to as many empty levels that are spread over fewer than ten atoms.", "run_times": ["r²SCAN and HSE06 on the channel in our DFT code, 2 runs (3 to 12 atoms): 22 to 28 s each on 16 vCPUs (AMD EPYC, Intel Xeon).", "melt, quench and vibrations of the glass with PET-MAD, 6 runs (98 atoms): 900 to 1,981 s each on 4 vCPUs (AMD EPYC, Intel Xeon).", "r²SCAN relaxation of the glass in our DFT code, 6 runs (98 atoms): 135 to 507 s each on 16 vCPUs (AMD EPYC, Intel Xeon).", "levels of the glass in our DFT code, once with HSE06 and twice with dielectric-dependent PBE0, 6 runs (98 atoms): 205 to 414 s each on 16 vCPUs (AMD EPYC).", "melt and quench of the film with PET-MAD, 16 runs (117 atoms): 723 to 2,313 s each on 4 vCPUs (AMD EPYC, Intel Xeon).", "relaxation of the sheet on the film with PET-MAD and D3, 16 runs (153 atoms): 281 to 653 s each on 4 vCPUs (AMD EPYC, Intel Xeon).", "r²SCAN+rVV10 relaxation of the stack in our DFT code, 16 runs (153 atoms): 56 to 257 s each on 16 vCPUs (AMD EPYC, Intel Xeon)."]}